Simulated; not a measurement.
{"formula": "WCrMn", "space_group": "Imma", "property": "magnetocrystalline anisotropy and orbital moments", "method": {"name": "r²SCAN with spin–orbit coupling, in the projected form, by second variation, summed by tetrahedra, without the spins' canting", "program": "dft", "known_error": "On 20 ferromagnetic metals in our tests, given their measured structures and orders, it had the measured easy direction for 16 and the anisotropy constant within a factor of two for 10, but another order can reverse its sign. r²SCAN has no unique form for spins that can tilt. On 60 random magnets with small cells, in the DFT code but with smearing, older PAW data and coarser k-meshes, the spin–orbit part in its multicollinear form, which we trust less, differed from the projected form's by a median of 21%, and had the other sign for 6."}, "notes": ["In the calculated order, spins are opposed in all of the Cr–Mn pairs at 2.39 Å and in none of the Mn–Mn pairs at 2.43 Å. The real crystal's pattern can be another.", "With so heavy an element, second variation can be a third off a self-consistent result.", "The anisotropy is for 0 K, and includes the dipolar energy. We haven't tested the orbital moments against measurements.", "The remaining notes are on the crystal's structure and ground state.", "r²SCAN puts the magnetic metals Cr, Fe and Co too low in energy beside many of their compounds, so one that has been made can seem unstable, most of all where that element is among its competing phases.", "A non-collinear magnetic order, of which none was calculated, may be lower.", "r²SCAN can give a metal moments that are too large, or that the real one lacks, and can choose the wrong order."], "caution": "The crystal's structure or ground state is in some doubt; see the notes after the results.", "values": {"anisotropy_constant_MJ_per_m3": 7.46, "anisotropy_energy_meV_per_magnetic_atom": 1.2, "easy_axis": "[1 0 −4]", "hard_axis": "b", "direction_is_clear_of_the_k_point_error": true, "orbital_moments_μB": {"spins along [1 0 −4]": {"W": -0.011, "Cr": 0.0, "Mn": 0.04}, "spins along [1 0 0.13]": {"W": -0.002, "Cr": -0.011, "Mn": 0.029}}}, "structure": {"cell": {"a": 4.706, "b": 4.866, "c": 6.743}, "sites": [["W", "4e", 0, 0.25, 0.6252], ["Cr", "4c", 0.25, 0.25, 0.25], ["Mn", "4a", 0, 0, 0]], "relaxed_in": "r²SCAN", "starting_structure": "a calculated one from the Alexandria database"}, "ground_state": {"method": "r²SCAN", "program": "dft", "energy_above_hull_meV_per_atom": 201, "magnetic_order": "antiferromagnetic"}, "notes_on_the_results": {"notes": ["Spin–orbit coupling is added to the collinear state by second variation. In r²SCAN the spin moments within atomic spheres are W ±0.03; Cr ±0.59 and 0.00; Mn ±2.07 μB. The magnetic atoms are taken to be those of Cr and Mn.", "The easiest direction is [1 0 −4]. Spins along [1 0 0.13] cost 1.20 meV per magnetic atom more, and along b, the hardest, 1.46. The barrier between the first two is K = 7.46 MJ/m³, to within about 0.39 from the k-points and how they are summed. The order has less symmetry than the crystal, and this is for the domain whose spins are reversed by the shortest step along [111] and kept by that along [1 1 −1].", "In meV per magnetic atom, the energy along [1 0 0.13] less that along [1 0 −4] is made of +1.07 from spin–orbit coupling in second variation with smearing, +0.13 from removing the smearing and +0.00 from the dipolar fields between the atoms (without a sample's shape). Half the change in each element's spin–orbit energy is W +0.83, Cr +0.16, Mn −0.02. That splits what two elements cause together equally between them, and would add up to the first part if second order were exact.", "Orbital moments are means over a site's atoms, projected on orthogonalised (Löwdin) atomic orbitals, in second variation, and positive where parallel to the atom's spin.", "The dipolar part is summed over the spin density of the run without spin–orbit coupling. It leaves out each atom's field on itself, taking an atom to be all the points that lie nearest to it.", "In its projected form, r²SCAN sees the spin density only along the direction that is being tested, so a tilt of the spins away from that direction has no exchange field. Symmetry lets the spins cant when they lie along some of these directions. The projected form leaves out the energy of that canting, which can exceed the whole anisotropy, and reverse its sign.", "The finest k-mesh has 2,048 points. The directions' energies are summed on it by tetrahedra, which have no smearing but converge more slowly with the k-mesh. The density, the spin and orbital moments and the elements' shares have a Gaussian smearing of 0.1 eV. The PAW data and the cutoff, of 528 eV, are the defaults of the DFT code.", "The remaining notes are on the crystal's structure and ground state.", "In its magnetic order, a distortion strains the crystal by up to 0.8%, which is averaged out in the structure that is given."]}, "run_times": {"this_property": ["r²SCAN single point (12 atoms, 256 k-points, spin-polarised): 25 s on 8 vCPUs (Intel Xeon).", "NumPy and SciPy, dipolar sum over the spin density: 4 s on 8 vCPUs (Intel Xeon).", "r²SCAN single point with force-theorem magnetic anisotropy, continued from the converged state (12 atoms, 256 k-points, 2,048-point k-mesh for the non-self-consistent bands, spin-polarised): 5.7 min on 8 vCPUs (Intel Xeon).", "Together these used 49 vCPU-minutes."]}}